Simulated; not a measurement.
{"formula": "TaFeNi2", "space_group": "P4/mmm", "property": "relaxed structure and formation energy", "method": {"name": "r²SCAN", "program": "dft", "known_error": "On magnetic metals in our tests, it missed measured formation enthalpies by 0.08 eV per atom and volumes by 2% on average. Its competing phases and elements may have used any of our builds. Put on one zero, their energies agreed within 0.13 meV per atom in nine of ten, but about one magnetic run in fifty ended in another state."}, "notes": ["A learned potential took the relaxation's first steps, and DFT finished it. No distortion of lower symmetry was looked for, except any that an order of spins or orbitals brings, so the crystal may be unstable against one.", "The values with spin–orbit coupling rest on a further run, with no atom moved and the spins started along c. All the others leave it out.", "The hull is built from a list of measured and predicted phases of these elements, in the same method. Most of those were relaxed by a learned potential and then loosely by DFT, which in a few left the potential's cell as it was.", "In our tests the cohesive energies of 22 transition metals missed by 0.4 eV per atom on average, and a compound carries its elements' errors in proportion.", "The states at the Fermi level are averaged over about 0.1 eV.", "The formation energy is relative to bcc Ta, ferromagnetic bcc Fe and ferromagnetic fcc Ni.", "r²SCAN puts the magnetic metals Cr, Fe and Co too low in energy beside many of their compounds, so one that has been made can seem unstable, most of all where that element is among its competing phases. In our tests, the formation energies of CoSb, Co₂P, Zr₂Co, HfCo₂, FeGe, FeSi and Cr₃Si lay about 0.1 to 0.2 eV per atom above measured ones, but those of Pt's alloys with Cr or Fe (CrPt₃, FePt, FePt₃ and Fe₃Pt) lay about as far below.", "r²SCAN can give a metal moments that are too large, or that the real one lacks, and can choose the wrong order."], "values": {"formation_energy_eV_per_atom": -0.131, "energy_above_hull_meV_per_atom": 118, "cohesive_energy_eV_per_atom": 5.61, "band_gap_eV": 0.0, "states_at_fermi_level_per_eV_per_atom": 0.46, "unenhanced_sommerfeld_coefficient_mJ_per_K2_per_mol_of_atoms": 1.08, "density_g_per_cm3": 12.05, "volume_Å3_per_atom": 12.2, "magnetic_order": "ferromagnetic", "kind_of_order_is_decided_in_this_method": true, "net_moment_μB_per_formula_unit": 0.93, "formation_energy_with_spin_orbit_eV_per_atom": -0.136, "band_gap_with_spin_orbit_eV": 0.0, "states_at_fermi_level_with_spin_orbit_per_eV_per_atom": 0.47, "dimensions_of_bonding": 3, "is_polar": false, "nearest_neighbours_Å": {"Ni–Ni": 2.57, "Ta–Fe": 2.57}, "neighbours": {"Ta": "4 Fe at 2.57 Å and 8 Ni at 2.59 Å [cuboctahedron]", "Fe": "4 Ta at 2.57 Å and 8 Ni at 2.59 Å [cuboctahedron]", "Ni": "4 Ni at 2.57 Å, 4 Ta at 2.59 Å and 4 Fe at 2.59 Å [cuboctahedron]"}, "shortest_distances_of_other_pairs_Å": {"Ta–Ta": 3.63, "Fe–Fe": 3.63}, "lowest_mixture_of_other_formulas": [{"formula": "TaNi3", "space_group": "I4/mmm", "share_of_atoms": 0.66, "formation_energy_eV_per_atom": -0.341, "structure_is_from": "the Materials Project"}, {"formula": "TaFe2", "space_group": "P6_3/mmc", "share_of_atoms": 0.255, "formation_energy_eV_per_atom": -0.083, "structure_is_from": "the Materials Project"}, {"formula": "Fe15Ni", "space_group": "Pm-3m", "share_of_atoms": 0.085, "formation_energy_eV_per_atom": -0.029, "structure_is_by_analogy": true}], "energy_above_that_mixture_meV_per_atom": 118}, "structure": {"cell": {"a": 3.635, "c": 3.694}, "sites": [["Ta", "1a", 0, 0, 0], ["Fe", "1c", 0.5, 0.5, 0], ["Ni", "2e", 0, 0.5, 0.5]], "relaxed_in": "r²SCAN", "before_relaxation": {"source": "a calculated one from the Alexandria database", "space_group": "P4/mmm", "cell": {"a": 3.612, "c": 3.786}, "sites": [["Ta", "1a", 0, 0, 0], ["Fe", "1c", 0.5, 0.5, 0], ["Ni", "2e", 0, 0.5, 0.5]]}}, "notes_on_the_results": {"notes": ["Another structure of this formula, one built by analogy with a form of TaCoNi₂, in space group Amm2, lies 23 meV per atom below the crystal. That structure has a formation energy of −0.153 eV per atom and 12.2 Å³ per atom, and is listed with 8 atoms in its primitive cell. On its own mesh of k-points, that structure's gap is zero in r²SCAN."]}, "run_times": {"relaxation_and_ground_state": ["The learned potential PET-OMat, first guess at the structure, which DFT may not use (4 atoms): 9 s on 4 vCPUs (Intel Xeon).", "r²SCAN single point, 4 runs (4 atoms, spin-polarised): from 21 s (640 k-points, light settings) to 66 s (192 k-points) on 4 vCPUs (Intel Xeon), summing to 2.6 min.", "r²SCAN relaxation (4 atoms, 768 k-points, spin-polarised, 9 steps): 40 s on 4 vCPUs (Intel Xeon).", "r²SCAN relaxation, 4 runs (spin-polarised): from 8 s (8 atoms, 384 k-points, 5 steps) to 23 s (4 atoms, 4,500 k-points, 5 steps) on 16 vCPUs, summing to 50 s.", "r²SCAN single point, 12 runs (light settings): from 7 s (4 atoms, 640 k-points) to 24 s (8 atoms, 384 k-points, spin-polarised) on 4 vCPUs (Intel Xeon), summing to 2.9 min.", "r²SCAN single point, 2 runs (spin-polarised): 8 s (16 atoms, 160 k-points, light settings) and 12 s (8 atoms, 2,250 k-points) on 16 vCPUs (AMD EPYC).", "r²SCAN single point with band energies (4 atoms, 4,500 k-points, bands at 370 k-points, spin-polarised): 7 s on 16 vCPUs (AMD EPYC).", "r²SCAN single point with density of states (4 atoms, 2,662 k-points, spin-polarised): 36 s on 4 vCPUs (Intel Xeon).", "r²SCAN+SOC single point with density of states (4 atoms, 2,662 k-points): 20 s on 16 vCPUs (AMD EPYC).", "Together these used 54 vCPU-minutes."]}}